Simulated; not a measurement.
{"formula": "Ta5Si3B", "space_group": "P6_3/mcm", "property": "optical response and colour of a metal", "method": {"name": "r²SCAN", "program": "dft", "known_error": "In our tests on 21 metals, its reflectance near 633 nm missed the measured one by 4 percentage points in the median, but by 19 to 28 in copper, TiN and AuAl₂, and in an earlier test by 38 in VN."}, "notes": ["The spectrum is that of independent particles, without local fields or spin–orbit coupling. The free electrons' damping isn't calculated, but taken as 0.1 eV. The transitions between bands are smeared by 0.1 eV, and their lifetimes, which would smooth peaks and dips, are left out.", "A reflectance is a flat surface's at normal incidence, and the colour is that of its mirror reflection in daylight. They and ε are means over polarisations. The film is free-standing and has that mean ε, and the sunlight is AM1.5G. The sphere is far smaller than the wavelength, and a value for a range is a mean over photon energy.", "The lowest plasmon is taken as the first energy at which ε₁ rises through zero with an ε₂ under 2, or under 5 if that zero is sharp. The strongest peak of energy loss can lie far higher. Over 8 eV ε₁ often grazes zero, so the plasmon can be many eV wide, and another zero could have counted. Its energy hasn't been tested against measurement."], "values": {"unscreened_plasma_energy_of_free_electrons_eV": 3.71, "least_unscreened_plasma_energy_over_polarisations_eV": 3.47, "polarisation_of_plasmon_and_onset": "along c", "lowest_plasmon_eV": 21.48, "interband_onset_eV": null, "reflectance_percent": {"450 nm": 48, "550 nm": 54, "633 nm": 55, "650 nm": 55}, "permittivity_at_633_nm": {"ε1": 0.5, "ε2": 23}, "interband_ε2": {"0.5 eV": 68, "0.75 eV": 58, "1 eV": 49, "1.25 eV": 36, "1.5 eV": 30, "2 eV": 23, "3 eV": 15, "5 eV": 11}, "colour_CIELAB": {"L*": 78, "a*": 0, "b*": 5, "C*": 5}, "sunlight_absorbed_by_an_opaque_piece_percent": 41, "daylight_through_a_10_nm_film_percent": 22, "width_of_hyperbolic_range_eV": 0.0, "absorption_of_a_small_sphere_in_water_um2_per_um3": {"400 to 700 nm": 14, "700 to 1350 nm": 4.5}, "mean_interband_ε2_from_800_to_2500_nm": 47}, "structure": {"cell": {"a": 7.581, "c": 5.256}, "sites": [["Ta", "4d", "1/3", "2/3", 0], ["Ta", "6g", 0.2474, 0, 0.25], ["Si", "6g", 0.5971, 0, 0.25], ["B", "2b", 0, 0, 0]], "relaxed_in": "r²SCAN", "starting_structure": "a guess, made by putting other elements into another crystal's structure, and relaxing or resizing it with learned potentials"}, "ground_state": {"method": "r²SCAN", "program": "dft", "energy_above_hull_meV_per_atom": 10, "magnetic_order": "none"}, "notes_on_the_results": {"notes": ["The free electrons' plasma energy is 3.71 eV (3.5 across c and 4.1 along c). The plasmon is given for light polarised along c, where the crystal conducts best. That polarisation's ε₁ first rises through zero at 1.75 eV, but with an ε₂ of 25 that is too damped to count as a plasmon. The lowest zero that is sharp, or has little loss, is the plasmon at 21.48 eV.", "For light polarised along c, the ε₂ of the transitions between bands is already over 1 at 0.3 eV, the lowest energy that is looked at, so no onset is given. A clear window, in which it stays under 1 just above the plasmon, is looked for only where the plasmon lies under 5 eV.", "At 633 nm, by axis, ε is 1.3 + 20i across c and −1.1 + 29i along c. Depending on the polarisation, it reflects 53% across c and 60% along c, a contrast of 8 points by the unrounded values.", "The absorption of a small sphere of it in water has no strong, clear peak between 0.5 and 5 eV, but rises to 39 μm² per μm³ by 5 eV. The sphere's plasmon needs ε₁ near −3.5 and a small ε₂.", "From 5.53 eV to 6.37 eV, ε₁ is negative for one polarisation and positive for another, and that is the widest of several such stretches. But to count as hyperbolic it has to be larger in size than ε₂ in both, and no such range is 0.05 eV wide. Within that stretch it comes nearest at 5.60 eV, where ε is 1.5 + 12i across c and −1.9 + 15i along c."]}, "run_times": {"this_property": ["r²SCAN single point with independent-particle optics (18 atoms, 288 k-points, 213 bands, k·p interpolation between the k-points): 2.2 min on 4 vCPUs (AMD EPYC)."]}}